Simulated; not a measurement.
{"formula": "Nb2WSe2S4", "space_group": "Cm", "property": "Bader charges", "method": {"name": "r²SCAN+rVV10, with Bader's analysis of the density", "program": "our DFT code", "known_error": "In our tests on over 100 crystals, our DFT code's and VASP's mean charges of an element differed by 0.01 e in the median, and by about 0.3 e at most, in perchlorates, where our DFT code's match a calculation with all the electrons."}, "notes": ["A Bader charge is not an oxidation state: in a salt it's usually smaller, and in an alloy it also counts how the atoms share the space.", "Our own script averages the atoms' charges, and gives any maximum of the density on a bond between two like atoms of a non-metal or metalloid to those atoms.", "Electrons between the atoms, as in an electride, count as an atom's unless the density has a maximum there.", "The values leave out spin–orbit coupling."], "caution": "The crystal's structure or ground state is in some doubt; see the notes after the results.", "structure": {"cell": {"a": 5.767, "b": 3.326, "c": 18.874, "beta": 95.89}, "sites": [["Nb", "2a", 0, 0, 0], ["Nb", "2a", 0.4365, 0, 0.3289], ["W", "2a", 0.2175, 0, 0.6629], ["Se", "2a", 0.8547, 0, 0.5748], ["Se", "2a", 0.9138, 0, 0.7509], ["S", "2a", 0.0767, 0, 0.2457], ["S", "2a", 0.1324, 0, 0.4122], ["S", "2a", 0.3041, 0, 0.9166], ["S", "2a", 0.3598, 0, 0.0831]], "relaxed_in": "r²SCAN+rVV10", "starting_structure": "a calculated one from the Alexandria database"}, "values": {"mean_charges_e": {"Nb": 1.73, "W": 1.19, "Se": -0.56, "S": -0.88}, "mean_basin_volumes_Å3": {"Nb": 12.5, "W": 14.3, "Se": 23.7, "S": 23.3}}, "ground_state": {"method": "r²SCAN+rVV10", "program": "our DFT code", "energy_above_hull_meV_per_atom": 34, "magnetic_order": "antiferromagnetic"}, "notes_on_the_results": {"notes": ["The remaining notes are on the crystal's structure and ground state.", "The crystal's structure is within 0.1 Å of space group R3m.", "The crystal's relaxation began in space group P3m1 with 9 atoms in the primitive cell, and didn't keep that symmetry.", "DFT often gives a metal weak moments that the real one lacks, so this one's may not be real.", "The pattern of the opposed spins is in doubt, since the order that was lowest in rougher runs seems to lack a change of structure by which the ground state gained."]}, "run_times": {"this_property": ["Our DFT code, r²SCAN+rVV10 single point with Bader charges (36 atoms, 160 k-points, spin-polarised): 3.5 min on 16 vCPUs (AMD EPYC)."]}}